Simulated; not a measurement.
{"formula": "MgZnSe2", "space_group": "P-4m2", "property": "Pockels effect", "method": {"name": "r²SCAN perturbation theory for χ⁽²⁾, the Raman tensors and the Born charges, and r²SCAN+rVV10 finite displacements for the vibrations at Γ, in a clamped cell at 0 K and at low optical frequency", "program": "The DFT code, with our own scripts for combining those by Veithen, Gonze and Ghosez's formula", "known_error": "In our tests on ten bulk crystals with gaps over 1.5 eV in r²SCAN, a main entry was typically 16% from the measured one and 0.6 to 1.3 times it, but three or four times off against films of AlN and GaN, and other entries were rougher."}, "notes": ["r is in Voigt's notation, with x, y and z along a, b and c. Symmetry gives the entries that aren't listed, and all change sign in the inverted crystal.", "Each largest value is over all polarisations of the light and directions of the field. The field's sense, which isn't given, is the one that makes r positive, and its parts' signs follow that.", "A field E changes the refractive index n by −n³rE/2.", "The remaining notes are on the crystal's structure and ground state.", "The gap in r²SCAN+rVV10 is typically 20 to 30% too narrow, by our tests."], "caution": "The crystal's structure or ground state is in some doubt; see the notes after the results.", "values": {"largest_r_pm_per_V": 1.44, "largest_n3r_pm_per_V": 17.2, "largest_n3r_over_the_permittivity_along_the_field_pm_per_V": 2.18, "of_the_largest_r": {"light_polarised": "at θ = 62° from z and φ = 0° from x", "field": "at θ = 41° from z and φ = 0° from x", "electrons_part_pm_per_V": 1.52, "ions_part_pm_per_V": -0.08, "clamped_permittivity_along_the_field": 7.88, "vibrations_that_give_most": [{"frequency_cm-1": 285, "part_pm_per_V": -0.11, "kinetic_energy": "75% on Mg and 25% on Se"}, {"frequency_cm-1": 198, "part_pm_per_V": -0.08, "kinetic_energy": "54% on Se and 46% on Zn"}, {"frequency_cm-1": 74, "part_pm_per_V": 0.08, "kinetic_energy": "58% on Se, 27% on Zn and 15% on Mg"}]}, "r_pm_per_V": {"r13": 1.38, "r51": 1.14}, "electrons_parts_pm_per_V": {"r13": 1.32, "r51": 1.36}, "ions_parts_pm_per_V": {"r13": 0.06, "r51": -0.21}, "refractive_indices_for_light_polarised": {"across c": 2.293, "along c": 2.262}}, "structure": {"cell": {"a": 4.08, "c": 5.817}, "sites": [["Mg", "1a", 0, 0, 0], ["Zn", "1c", 0.5, 0.5, 0.5], ["Se", "2g", 0, 0.5, 0.2629]], "relaxed_in": "r²SCAN+rVV10", "starting_structure": "an ordered model of a disordered alloy, made by putting other elements into a structure from the Materials Project or the Crystallography Open Database and relaxing it with the learned potential PET-OMat"}, "ground_state": {"method": "r²SCAN+rVV10", "program": "dft", "energy_above_hull_meV_per_atom": 30, "magnetic_order": "none"}, "notes_on_the_results": {"notes": ["The electrons' response keeps r²SCAN's own gap, which is about 2.5 eV on its k-mesh, though a mesh can miss the band edges. The cell is clamped, as above its acoustic resonances, so the part that a piezoelectric strain adds is left out.", "The product n³r is largest for about the same light and field as r.", "The ratio of n³r to the clamped permittivity along the field is largest for about the same light and field as r.", "The remaining notes are on the crystal's structure and ground state.", "Another structure of this formula, one from Alexandria in space group Pna2_1, lies 6 meV per atom below the crystal."]}, "run_times": {"this_property": ["r²SCAN DFPT Raman tensors and χ⁽²⁾ with their ground state (4 atoms, 144 k-points, 384-point k-mesh for the density and further k-points of its own for the field's response): 75 s on 16 vCPUs (AMD EPYC).", "r²SCAN+rVV10 finite-difference Γ-point phonons with their ground state (4 atoms, 150 k-points): 28 s on 4 vCPUs (AMD EPYC).", "r²SCAN DFPT permittivity and Born charges with their ground state (4 atoms, 150 k-points, further k-points of its own for the field's response): 29 s on 4 vCPUs (AMD EPYC).", "Together these used 24 vCPU-minutes."]}}